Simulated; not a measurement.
{"title": "Ligand exchange on a hydrogen-ended face, on Si(100)-(2×1), with one H on each dimer atom: Hf(MeCp)₂Me(OMe) binds at Si–H and loses Me as CH₄", "sort": "ligand exchange on a hydrogen-ended face", "process": "Steps of this sort occur in a precursor's half-cycle of atomic layer deposition. These molecules and this surface are one of many combinations that were calculated for comparison, and need not be a working process.", "equation": "Si–H* + Hf(MeCp)₂Me(OMe) → Si–Hf(MeCp)₂(OMe)* + CH₄", "notation": "A star marks what is bound to the surface. MeCp is methylcyclopentadienyl, Me is methyl and OMe is methoxo.", "surface": "Si(100)-(2×1), with one H on each dimer atom", "molecules": ["Hf(MeCp)₂Me(OMe), methoxo(methyl)bis(methylcyclopentadienyl)hafnium", "CH₄, methane"], "series": [{"series": "on several surfaces: Hf(MeCp)₂Me(OMe) binds at X–H and loses Me as CH₄", "what_changes": "the surface", "here": "Si(100)-(2×1), with one H on each dimer atom"}, {"series": "on Si(100)-(2×1), with one H on each dimer atom: M(MeCp)₂Me(OMe) binds at Si–H and loses Me as CH₄", "what_changes": "the central atom M", "here": "Hf"}], "method": {"slab": "The slab was cut from the bulk crystal, with 7 atomic layers and an H-capped back. The lowest 2 layers and their H are held. The cell has r²SCAN+rVV10's own lattice constants. This is the flat monohydride, whereas a wafer that was last cleaned in HF is rougher and richer in H. For this record DFT relaxed all but the 32 held atoms of the slab's 80 (Si₅₆H₂₄), in a periodic cell of 10.87 by 10.87 Å at 90° (1.18 nm²) that is 30 Å high.", "dft": "Plane-wave PAW DFT in our DFT code, with a cutoff of 540 eV (around which the plane waves fade out), a 2×2 mesh of k-points shifted from Γ by 0.5 and 0.5 of a step, Gaussian smearing of 0.01 eV and a dipole correction. Each gas is one molecule in a box, at the same cutoff. Structures were converged on r²SCAN+rVV10's own forces, to 0.03 eV/Å unless a doubt says otherwise, by our optimiser, in which a learned potential only chooses the next point. Each energy is then a single point with a search for lower electronic states, magnetic ones included. The values in HSE06-D3(BJ), rev-vdW-DF2, RPBE and ωB97M-V are such single points on r²SCAN+rVV10's structures, and not those methods' own minima or saddles. RPBE has no dispersion term, so can put a state that dispersion binds, as it does a large adsorbed molecule, far too high.", "search": "Paths were searched with the potential PET-MAD (PET-MAD-S 1.6, learned from r²SCAN without spin), with D3(BJ) added. From 1 choice of reacting atoms it relaxed 224 poses with the bonds half made, tried to climb from 32 of them to saddles, and drove the bonds from 20 other starts, and found 4 paths, repeats included. A second learned potential made 138 further searches for saddles and relaxed 200 poses of the adsorbed gas. The path that is given began as the second potential's proposal. 6 of the lowest paths were then tried in DFT. The record gives one that runs downhill from the gas if there is one, and otherwise the lowest, preferring those without side reactions. Each saddle has a negative curvature in DFT, and was followed down on both sides. A lower path, or another reaction altogether, may exist. Any barrier between the gas and the path's start wasn't searched for in DFT.", "zero_point_terms": "They are harmonic, from the vibrations of 11 atoms at and around the reacting bonds, with all the others held. Each is for r²SCAN+rVV10's own states, and needn't suit a method whose value is between others. None is given for a value whose free molecule isn't wholly among those atoms.", "warnings": "The optimiser's points go through the program's interface for dynamics, which can warn of a trajectory's energy whenever the search jumps to an unrelated structure. A real change of electronic state at a given structure shows against its single point, and is then listed as a doubt."}, "known_errors": ["This sort of step hasn't been checked against measurements. Where 17 of our saddles' energies from the gas were set against experiments, mostly for small molecules on silicon and metals, r²SCAN+rVV10 was off by 0.38 eV on average (70% of their mean size), and too low in 16. On the same structures the error was 0.30 eV (55%) in rev-vdW-DF2, 0.28 eV (51%) in RPBE.", "In 97 random steps of this kind, searched with one potential, a second search with twice the tries found a path more than 0.1 eV lower, or one with no barrier, in 16, where barriers averaged 0.9 eV. Three slower ones hadn't ended, and neither search can find a mechanism that wasn't among its routes.", "On our structures, mostly of non-metals, VASP's single points repeated 133 of r²SCAN+rVV10's barriers to 0.008 eV on average (1% of their mean size), and 159 reaction energies to 0.012 eV (1%). A finer k-mesh moved such values by under 0.01 eV on average (under 1%), and by 0.17 eV at most.", "Energies are electronic ones, extrapolated to no smearing, with no zero-point, thermal or entropy terms and no spin–orbit coupling. They hold for this slab and coverage, and the slab's size wasn't varied for this case."], "doubts": ["Some of these results are doubtful; see the notes after them."], "reacting_bonds": {"site_and_mechanism": "at a SiH bonded to three Si, with that group's own hydrogen", "bonds_to_form": ["H79–C108", "Hf81–Si55"], "bonds_to_break": ["Si55–H79", "Hf81–C108"]}, "outcome": "One saddle was found on the path.", "values": [{"quantity": "barrier", "definition": "The energy of the saddle less that of the adsorbed complex. The path itself starts 0.08 eV above the latter, and no barrier between those two was calculated.", "eV": {"r²SCAN+rVV10": 1.32, "HSE06-D3(BJ)": 1.27, "rev-vdW-DF2": 1.27, "RPBE": 1.45, "ωB97M-V": 1.64}, "agreement": "The slab's 4 methods with dispersion span 0.37 eV, or 28% of r²SCAN+rVV10's value.", "zero_point_term_to_add_eV": {"r²SCAN+rVV10": -0.06}}, {"quantity": "saddle's energy from the gas", "definition": "The energy of the saddle less that of the reactants apart. It's negative where the saddle lies below the gas's level.", "eV": {"r²SCAN+rVV10": 0.69, "HSE06-D3(BJ)": 0.45, "rev-vdW-DF2": 0.65, "RPBE": 1.93, "ωB97M-V": 0.83}, "agreement": "The slab's 4 methods with dispersion agree on the sign, and span 0.38 eV, or 55% of r²SCAN+rVV10's value. RPBE, without dispersion, has the same sign as r²SCAN+rVV10."}, {"quantity": "reverse barrier", "definition": "The energy of the saddle less that of the path's end.", "eV": {"r²SCAN+rVV10": 1.28, "HSE06-D3(BJ)": 1.36, "rev-vdW-DF2": 1.22, "RPBE": 0.92, "ωB97M-V": 1.64}, "agreement": "The slab's 4 methods with dispersion span 0.42 eV, or 33% of r²SCAN+rVV10's value.", "zero_point_term_to_add_eV": {"r²SCAN+rVV10": -0.18}}, {"quantity": "largest rise", "definition": "Each method's own largest rise from one state to a later one, between the reactants and the products, among the states that it calculated. In r²SCAN+rVV10 it's from the adsorbed complex to the saddle.", "eV": {"r²SCAN+rVV10": 1.32, "HSE06-D3(BJ)": 1.27, "rev-vdW-DF2": 1.27, "RPBE": 1.93, "ωB97M-V": 1.64}, "agreement": "The slab's 4 methods with dispersion span 0.37 eV, or 28% of r²SCAN+rVV10's value.", "zero_point_term_to_add_eV": {"r²SCAN+rVV10": -0.06}}, {"quantity": "adsorption energy", "definition": "The energy of the adsorbed complex less that of the reactants apart. It's negative where the gas binds, before it reacts. Only places near the reacting sites were searched.", "eV": {"r²SCAN+rVV10": -0.63, "HSE06-D3(BJ)": -0.82, "rev-vdW-DF2": -0.62, "RPBE": 0.48, "ωB97M-V": -0.81}, "agreement": "The slab's 4 methods with dispersion agree on the sign, and span 0.20 eV, or 32% of r²SCAN+rVV10's value. RPBE, without dispersion, has the opposite sign to r²SCAN+rVV10."}, {"quantity": "reaction energy", "definition": "The energy of the products apart less that of the reactants apart. It's negative where the step releases energy. The surface after was relaxed from this path's end, and may not be in its lowest form.", "eV": {"r²SCAN+rVV10": -1.05, "HSE06-D3(BJ)": -1.37, "rev-vdW-DF2": -1.06, "RPBE": 0.03, "ωB97M-V": -1.19}, "agreement": "The slab's 4 methods with dispersion agree on the sign, and span 0.32 eV, or 30% of r²SCAN+rVV10's value."}, {"quantity": "reaction energy to the lowest product found", "definition": "The same equation's energy, to the lowest product of a separate search over sites and conformers, which a learned potential proposed and DFT relaxed. No path to that product was calculated. This case's series take this value. Its route or site, before it relaxed: at a SiH bonded to three Si, with that group's own hydrogen. In it Si55 is bonded to Si47, Si42, Si54 and Hf81.", "eV": {"r²SCAN+rVV10": -1.25, "HSE06-D3(BJ)": -1.58, "rev-vdW-DF2": -1.27, "RPBE": -0.09, "ωB97M-V": -1.41}, "agreement": "The slab's 4 methods with dispersion agree on the sign, and span 0.33 eV, or 26% of r²SCAN+rVV10's value. RPBE, without dispersion, has the same sign as r²SCAN+rVV10."}, {"quantity": "reaction energy before anything leaves", "definition": "The energy of the path's end less that of the reactants apart.", "eV": {"r²SCAN+rVV10": -0.59, "HSE06-D3(BJ)": -0.91, "rev-vdW-DF2": -0.57, "RPBE": 1.02, "ωB97M-V": -0.82}, "agreement": "The slab's 4 methods with dispersion agree on the sign, and span 0.34 eV, or 58% of r²SCAN+rVV10's value. RPBE, without dispersion, has the opposite sign to r²SCAN+rVV10."}, {"quantity": "desorption energy of what leaves", "definition": "The energy of the products apart less that of the path's end. It includes the surface's relaxation afterwards, and no barrier to it was searched for.", "eV": {"r²SCAN+rVV10": -0.46, "HSE06-D3(BJ)": -0.46, "rev-vdW-DF2": -0.49, "RPBE": -0.99, "ωB97M-V": -0.37}, "agreement": "The slab's 4 methods with dispersion agree on the sign, and span 0.12 eV, or 26% of r²SCAN+rVV10's value. RPBE, without dispersion, has the same sign as r²SCAN+rVV10.", "zero_point_term_to_add_eV": {"r²SCAN+rVV10": -0.08}}], "rate_constants": {"about": "log₁₀ of rates in s⁻¹ over one saddle at one site, by harmonic transition-state theory. Each takes its method's energies, and r²SCAN+rVV10's quantum vibrations of the atoms that the zero-point terms cover, with those under 50 cm⁻¹ raised to that. The spread is that of the methods with dispersion. It isn't the whole error, since tunnelling, other paths, anharmonic motion and the other atoms' entropy are left out. None is given where a barrier is too low for the theory, or from a molecule that the method binds by under 3kT. They haven't been checked against measurements, and aren't rates of growth or etching.", "tables": [{"of": "From the adsorbed complex over the saddle. The molecule can desorb instead, so this doesn't rank gases by how readily they react.", "rates": [{"celsius": 100, "log10_per_second": {"r²SCAN+rVV10": -4.0, "HSE06-D3(BJ)": -3.4, "rev-vdW-DF2": -3.4, "RPBE": null, "ωB97M-V": -8.3}, "spread_in_decades": 4.9}, {"celsius": 200, "log10_per_second": {"r²SCAN+rVV10": -0.4, "HSE06-D3(BJ)": 0.2, "rev-vdW-DF2": 0.2, "RPBE": null, "ωB97M-V": -3.7}, "spread_in_decades": 3.9}, {"celsius": 300, "log10_per_second": {"r²SCAN+rVV10": 2.0, "HSE06-D3(BJ)": 2.5, "rev-vdW-DF2": 2.5, "RPBE": null, "ωB97M-V": -0.7}, "spread_in_decades": 3.2}, {"celsius": 400, "log10_per_second": {"r²SCAN+rVV10": 3.7, "HSE06-D3(BJ)": 4.1, "rev-vdW-DF2": 4.1, "RPBE": null, "ωB97M-V": 1.4}, "spread_in_decades": 2.7}]}]}, "notes": ["HSE06-D3(BJ)'s values are less sure, since the program warned of the saddle and the path's end (dispersion reference change)."], "states": {"about": "All of these are r²SCAN+rVV10's, unless a key names another method. An atom's number is its place in the cell, and a bonded neighbour is any atom within about 1.3 times the sum of the covalent radii, which at a saddle can be a mere contact. Energies count from the surface before the step, with any arriving gas far away. An imaginary wavenumber is from DFT's curvature along a direction that the optimiser's model gave, so its size is a lower limit. Stiff vibrations are the harmonic ones above 1300 cm⁻¹, of the atoms around the reacting bonds alone. Bader's charges are left out where their basins were doubtful, and on a slab with covalent bonds between like atoms, where their signs can mislead. Löwdin's are on another scale, and are too positive by the electrons that their orbitals miss, as their mean shows. A slab's gap and edges are those of the whole thin slab at its k-points, surface states and underside included, so they aren't the material's own. Those points omit Γ, so they can overstate even the slab's gap, and serve only to compare states. Where a molecule has no bound empty level, its LUMO is a state of its box. The dipole is the whole cell's, and is positive where its positive end is on top.", "in_order": [{"state": "the surface before the step", "is": "a minimum", "lengths_Å": {"Si55–H79": 1.49}, "stiff_vibrations_per_cm": [2154, 2161], "bonded_neighbours_Å": {"Si55": "H79 1.49, Si42 2.36, Si47 2.36, Si54 2.41", "H79": "Si55 1.49"}, "loewdin_charges_e": {"Si55": 0.15, "H79": -0.04, "mean of all atoms": 0.04}, "gap_eV": {"r²SCAN+rVV10": 1.69, "HSE06-D3(BJ)": 2.12}, "band_edges_from_the_vacuum_eV": {"r²SCAN+rVV10": {"highest_filled": -5.24, "lowest_empty": -3.56}, "HSE06-D3(BJ)": {"highest_filled": -5.49, "lowest_empty": -3.37}}, "dipole_e_Å": 0.04}, {"state": "the arriving gas", "is": "a molecule of HfC₁₄H₂₀O", "lengths_Å": {"Hf81–C108": 2.26}, "stiff_vibrations_per_cm": [1444, 1447, 2994, 3063, 3070], "bonded_neighbours_Å": {"Hf81": "O113 1.93, 11 C at 2.26 to 2.56", "C108": "H110 1.09, H111 1.09, H109 1.10, Hf81 2.26"}, "loewdin_charges_e": {"Hf81": 1.31, "C108": -0.8, "mean of all atoms": 0.04}, "homo_lumo_gap_eV": {"r²SCAN+rVV10": 4.43, "HSE06-D3(BJ)": 5.23}}, {"state": "the adsorbed complex", "is": "a minimum off the path, the lowest that was found with the gas whole, which may lie at another site", "energy_eV": -0.63, "lengths_Å": {"Hf81–C108": 2.26, "Hf81–H79": 3.43, "H89–H79": 2.27}, "stiff_vibrations_per_cm": [1433, 1435, 2151, 2210, 2991, 3065, 3074], "bonded_neighbours_Å": {"H79": "Si55 1.49", "Hf81": "O113 1.92, 11 C at 2.26 to 2.57", "H89": "C84 1.09", "C108": "H109 1.09, H110 1.10, H111 1.10, Hf81 2.26"}, "loewdin_charges_e": {"H79": -0.05, "Hf81": 1.31, "H89": 0.19, "C108": -0.77, "mean of all atoms": 0.04}, "gap_eV": {"r²SCAN+rVV10": 1.68, "HSE06-D3(BJ)": 2.11}, "dipole_e_Å": 0.33}, {"state": "the path's start", "is": "a minimum", "energy_eV": -0.55, "lengths_Å": {"H79–C108": 3.07, "Hf81–Si55": 4.91, "Si55–H79": 1.49, "Hf81–C108": 2.26}}, {"state": "the saddle", "is": "a saddle", "energy_eV": 0.69, "lengths_Å": {"H79–C108": 1.37, "Hf81–Si55": 3.99, "Si55–H79": 1.96, "Hf81–C108": 2.41}, "angles_deg": {"Si55–H79–C108": 146, "Hf81–C108–H79": 70, "H79–Si55–Hf81": 23, "C108–Hf81–Si55": 53}, "imaginary_wavenumber_per_cm": 1062, "stiff_vibrations_per_cm": [1416, 1441, 1470, 2117, 2882, 3079, 3140], "bonded_neighbours_Å": {"Si55": "Si47 2.38, Si42 2.38, Si54 2.42", "H79": "C108 1.37, Hf81 2.33", "Hf81": "O113 1.94, H79 2.33, 11 C at 2.41 to 2.56", "C108": "H111 1.09, H110 1.09, H109 1.11, H79 1.37, Hf81 2.41"}, "loewdin_charges_e": {"Si55": -0.19, "H79": 0.12, "Hf81": 1.32, "C108": -0.71, "mean of all atoms": 0.04}, "gap_eV": {"r²SCAN+rVV10": 1.55, "HSE06-D3(BJ)": 1.96}, "dipole_e_Å": 1.06}, {"state": "the path's end", "is": "a minimum", "energy_eV": -0.59, "lengths_Å": {"H79–C108": 1.08, "Hf81–Si55": 2.96, "Si55–H79": 3.15, "Hf81–C108": 3.99}, "bonded_neighbours_Å": {"Si55": "Si47 2.42, Si42 2.43, Si54 2.45, Hf81 2.96", "H79": "C108 1.08", "Hf81": "O113 1.92, 10 C at 2.48 to 2.56, Si55 2.96", "C108": "H79 1.08, H111 1.09, H110 1.09, H109 1.09"}, "loewdin_charges_e": {"Si55": -0.19, "H79": 0.17, "Hf81": 1.2, "C108": -0.6, "mean of all atoms": 0.04}, "gap_eV": {"r²SCAN+rVV10": 1.66, "HSE06-D3(BJ)": 2.09}, "dipole_e_Å": 0.94}, {"state": "the surface after the step", "is": "a minimum", "lengths_Å": {"Hf81–Si55": 2.87}, "stiff_vibrations_per_cm": [2124], "bonded_neighbours_Å": {"Si55": "Si47 2.41, Si42 2.42, Si54 2.43, Hf81 2.87", "Hf81": "O113 1.92, 10 C at 2.48 to 2.55, Si55 2.87"}, "loewdin_charges_e": {"Si55": -0.17, "Hf81": 1.19, "mean of all atoms": 0.04}, "gap_eV": {"r²SCAN+rVV10": 1.67, "HSE06-D3(BJ)": 2.1}, "band_edges_from_the_vacuum_eV": {"r²SCAN+rVV10": {"highest_filled": -4.07, "lowest_empty": -2.4}, "HSE06-D3(BJ)": {"highest_filled": -4.3, "lowest_empty": -2.2}}, "dipole_e_Å": 0.8}, {"state": "the leaving gas", "is": "a molecule of CH₄", "lengths_Å": {"H79–C108": 1.09}, "bonded_neighbours_Å": {"H79": "C108 1.09", "C108": "H111 1.09, H109 1.09, H79 1.09, H110 1.09"}, "loewdin_charges_e": {"H79": 0.21, "C108": -0.65, "mean of all atoms": 0.04}, "homo_lumo_gap_eV": {"r²SCAN+rVV10": 9.74, "HSE06-D3(BJ)": 10.18}}]}, "structures": {"about": "Positions in Å of the reacting groups and the atoms that hold them, with the vacuum along +z. The slab is periodic in its plane, so two bonded atoms may be printed a cell apart. The minima and saddles are r²SCAN+rVV10's.", "the path's start": "Si42 6.87 9.43 13.71; Si47 9.59 12.16 13.73; Si54 10.37 8.65 14.94; Si55 8.66 10.35 14.92; H79 8.29 10.70 16.31; Hf81 8.08 12.08 19.48; C82 9.87 10.78 20.64; C83 10.35 12.12 20.66; C84 10.54 12.97 21.86; C85 10.59 12.49 19.32; C86 10.32 11.38 18.48; C87 9.89 10.31 19.29; H88 9.60 10.20 21.51; H89 11.57 12.90 22.22; H90 9.89 12.66 22.68; H91 10.32 14.01 21.64; H92 10.92 13.46 18.99; H93 10.41 11.36 17.41; H94 9.61 9.33 18.96; C95 5.90 11.19 20.42; C96 5.52 11.92 19.27; C97 4.67 13.14 19.23; C98 6.08 11.25 18.15; C99 6.79 10.11 18.61; C100 6.69 10.09 20.02; H101 5.65 11.46 21.43; H102 4.25 13.35 20.22; H103 3.84 13.02 18.54; H104 5.23 14.03 18.92; H105 5.98 11.55 17.12; H106 7.31 9.40 17.99; H107 7.12 9.34 20.68; C108 8.08 13.45 17.68; H109 8.86 14.20 17.80; H110 8.25 12.97 16.71; H111 7.12 13.98 17.61; C112 7.02 14.27 21.61; O113 7.78 13.49 20.76; H114 7.59 14.54 22.51; H115 6.11 13.74 21.94; H116 6.71 15.20 21.11", "the saddle": "Si42 6.92 9.47 13.77; Si47 9.57 12.10 13.74; Si54 10.33 8.69 14.94; Si55 8.63 10.41 15.13; H79 8.29 11.54 16.69; Hf81 8.23 11.29 19.01; C82 10.10 10.25 20.26; C83 10.39 11.64 20.33; C84 10.42 12.48 21.55; C85 10.63 12.07 19.01; C86 10.57 10.95 18.14; C87 10.25 9.82 18.91; H88 9.88 9.62 21.11; H89 11.44 12.54 21.95; H90 9.77 12.08 22.33; H91 10.09 13.50 21.34; H92 10.85 13.09 18.70; H93 10.72 10.96 17.07; H94 10.12 8.82 18.54; C95 6.27 10.19 20.14; C96 5.71 10.88 19.03; C97 4.71 11.99 19.06; C98 6.24 10.29 17.86; C99 7.11 9.24 18.24; C100 7.14 9.18 19.65; H101 6.08 10.42 21.18; H102 4.40 12.22 20.08; H103 3.82 11.73 18.49; H104 5.11 12.91 18.62; H105 6.02 10.58 16.85; H106 7.66 8.59 17.56; H107 7.69 8.48 20.25; C108 8.01 12.80 17.15; H109 7.80 13.41 18.05; H110 8.87 13.28 16.67; H111 7.13 12.91 16.52; C112 6.97 13.35 21.18; O113 7.79 12.69 20.27; H114 7.56 13.72 22.03; H115 6.19 12.69 21.58; H116 6.48 14.21 20.71", "the path's end": "Si42 6.93 9.52 13.84; Si47 9.58 12.08 13.85; Si54 10.34 8.67 14.97; Si55 8.64 10.41 15.32; H79 9.07 13.26 16.58; Hf81 8.34 10.74 18.25; C82 10.06 10.19 19.98; C83 9.99 11.61 19.97; C84 9.56 12.47 21.11; C85 10.47 12.04 18.71; C86 10.82 10.90 17.95; C87 10.57 9.75 18.74; H88 9.78 9.56 20.81; H89 10.30 12.43 21.92; H90 8.60 12.16 21.52; H91 9.47 13.51 20.80; H92 10.53 13.06 18.38; H93 11.24 10.90 16.95; H94 10.74 8.73 18.43; C95 6.98 9.50 19.92; C96 6.01 10.10 19.08; C97 4.99 11.11 19.47; C98 6.19 9.58 17.79; C99 7.20 8.58 17.84; C100 7.67 8.51 19.16; H101 7.10 9.69 20.97; H102 5.25 11.61 20.40; H103 4.02 10.63 19.62; H104 4.86 11.87 18.70; H105 5.63 9.88 16.91; H106 7.55 7.97 17.02; H107 8.45 7.86 19.52; C108 8.82 14.31 16.51; H109 9.26 14.86 17.35; H110 9.21 14.72 15.59; H111 7.74 14.41 16.54; C112 7.10 13.65 19.08; O113 7.48 12.44 18.49; H114 7.96 14.32 19.18; H115 6.68 13.48 20.07; H116 6.35 14.15 18.46"}, "notes_on_the_results": {"doubts": ["The products apart lie below the path's end, so the surface or the molecule has rearranged, and the desorption energy is no plain binding energy."]}, "run_times": ["search for the step's paths with the learned potential PET-MAD and D3(BJ) (116 atoms): 7,235 s on 16 vCPUs (AMD EPYC).", "first guesses at the step's saddles with the learned potential PET-MAD and D3(BJ) (116 atoms): 681 s on 16 vCPUs (AMD EPYC).", "searches for saddles and their ends with a learned potential, and not DFT, 3 runs (116 atoms): 19 to 176 s each on one shared H100.", "turning groups about their bonds, with no energies: 3 s on 4 vCPUs (AMD EPYC).", "relaxations with a learned potential, and not DFT, 2 runs (111 to 116 atoms): 23 to 40 s each on one shared H100.", "checks of the proposed structures with the learned potential PET-MAD and D3(BJ), 2 runs (116 atoms): 92 to 219 s each on 8 vCPUs (AMD EPYC).", "r²SCAN+rVV10 relaxation in our DFT code, with the learned potential PET-MAD choosing the steps, 10 runs (80 to 116 atoms): 63 to 233 s each on 16 vCPUs (AMD EPYC, Intel Xeon).", "r²SCAN+rVV10 single point in our DFT code, with a search for lower electronic states, 13 runs (80 to 116 atoms): 63 to 211 s each on 16 vCPUs (AMD EPYC).", "r²SCAN+rVV10 relaxation of a molecule in our DFT code, with the learned potential PET-MAD choosing the steps (36 atoms): 151 s on 16 vCPUs (AMD EPYC).", "r²SCAN+rVV10 single point of a molecule in our DFT code, with a search for lower electronic states (36 atoms): 60 s on 16 vCPUs (AMD EPYC).", "r²SCAN+rVV10 search for saddles and their ends in our DFT code, with the learned potential PET-MAD choosing the steps (116 atoms): 2,111 s on 16 vCPUs (AMD EPYC).", "search for the lowest product with the learned potential PET-MAD and D3(BJ) (116 atoms): 602 s on 16 vCPUs (Intel Xeon).", "r²SCAN+rVV10 relaxation of a molecule in our DFT code, with the learned potential PET-MAD choosing the steps, 2 runs (5 atoms): 17 to 35 s each on 8 vCPUs (AMD EPYC).", "r²SCAN+rVV10 single point of a molecule in our DFT code, with a search for lower electronic states, 2 runs (5 atoms): 20 to 21 s each on 8 vCPUs (AMD EPYC).", "rev-vdW-DF2 single point in our DFT code, with a search for lower electronic states, 2 runs (80 to 111 atoms): 54 to 95 s each on 16 vCPUs (AMD EPYC).", "RPBE single point in our DFT code, with a search for lower electronic states, 2 runs (80 to 111 atoms): 43 to 67 s each on 16 vCPUs (AMD EPYC).", "HSE06-D3(BJ) single point in our DFT code, with a search for lower electronic states, 2 runs (80 to 111 atoms): 15 to 21 s each on one H200.", "ωB97M-V single point in our DFT code, with a search for lower electronic states, 2 runs (80 to 111 atoms): 39 to 59 s each on one H200.", "rev-vdW-DF2 single point of a molecule in our DFT code, with a search for lower electronic states (36 atoms): 38 s on 16 vCPUs (AMD EPYC).", "RPBE single point of a molecule in our DFT code, with a search for lower electronic states (36 atoms): 26 s on 16 vCPUs (AMD EPYC).", "HSE06-D3(BJ) single point of a molecule in our DFT code, with a search for lower electronic states (36 atoms): 12 s on one H200.", "ωB97M-V single point of a molecule in our DFT code, with a search for lower electronic states (36 atoms): 20 s on one H200.", "rev-vdW-DF2 single point of a molecule in our DFT code, with a search for lower electronic states (5 atoms): 20 s on 8 vCPUs (AMD EPYC).", "RPBE single point of a molecule in our DFT code, with a search for lower electronic states (5 atoms): 13 s on 8 vCPUs (AMD EPYC).", "HSE06-D3(BJ) single point of a molecule in our DFT code, with a search for lower electronic states (5 atoms): 21 s on 8 vCPUs (AMD EPYC).", "ωB97M-V single point of a molecule in our DFT code, with a search for lower electronic states (5 atoms): 56 s on 8 vCPUs (AMD EPYC).", "rev-vdW-DF2 single points on 4 structures in our DFT code, with a search for lower electronic states (116 atoms): 367 s on 16 vCPUs (AMD EPYC).", "RPBE single points on 4 structures in our DFT code, with a search for lower electronic states (116 atoms): 244 s on 16 vCPUs (AMD EPYC).", "HSE06-D3(BJ) single points on 4 structures in our DFT code, with a search for lower electronic states (116 atoms): 62 s on one H200.", "ωB97M-V single points on 4 structures in our DFT code, with a search for lower electronic states (116 atoms): 215 s on one H200.", "r²SCAN+rVV10 force constants by finite differences in our DFT code, 6 runs (36 to 116 atoms): 289 to 1,768 s each on 16 vCPUs (AMD EPYC, Intel Xeon).", "r²SCAN+rVV10 force constants by finite differences in our DFT code (5 atoms): 93 s on 8 vCPUs (AMD EPYC)."]}